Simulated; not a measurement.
{"formula": "Ba2SeCl2", "space_group": "P-3m1", "property": "Bader charges", "method": {"name": "r²SCAN+rVV10, with Bader's analysis of the density", "program": "our DFT code", "known_error": "In our tests on over 100 crystals, our DFT code's and VASP's mean charges of an element differed by 0.01 e in the median, and by about 0.3 e at most, in perchlorates, where our DFT code's match a calculation with all the electrons."}, "notes": ["A Bader charge is not an oxidation state: in a salt it's usually smaller, and in an alloy it also counts how the atoms share the space.", "Our own script averages the atoms' charges, and gives any maximum of the density on a bond between two like atoms of a non-metal or metalloid to those atoms.", "The remaining notes are on the crystal's structure and ground state.", "The gap in r²SCAN+rVV10 is typically 20 to 30% too narrow, by our tests."], "structure": {"cell": {"a": 4.918, "c": 8.041}, "sites": [["Ba", "2d", "1/3", "2/3", 0.2254], ["Se", "1a", 0, 0, 0], ["Cl", "2d", "1/3", "2/3", 0.6278]], "relaxed_in": "r²SCAN+rVV10", "starting_structure": "a calculated one, made by putting other elements into a structure from the Materials Project or the Crystallography Open Database and relaxing it with the learned potential PET-OMat"}, "values": {"mean_charges_e": {"Ba": 1.54, "Se": -1.44, "Cl": -0.82}, "mean_basin_volumes_Å3": {"Ba": 27.6, "Se": 44.6, "Cl": 32.6}}, "ground_state": {"method": "r²SCAN+rVV10", "program": "our DFT code", "energy_above_hull_meV_per_atom": 36, "magnetic_order": "none"}, "notes_on_the_results": {"notes": ["The basins leave out 2% of the cell, where the density is under 0.001 electrons per bohr³."]}, "run_times": {"this_property": ["Our DFT code, r²SCAN+rVV10 single point with Bader charges (5 atoms, 288 k-points): 12 s on 4 vCPUs (Intel Xeon)."]}}